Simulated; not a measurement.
{"formula": "Rb2K3TeO6", "space_group": "C2/m", "property": "relaxed structure and formation energy", "method": {"name": "r²SCAN", "program": "dft", "known_error": "On oxides and halides in our tests, it missed measured formation enthalpies by 0.07 eV per atom and volumes by 1% on average. Its competing phases and elements may have used any of our builds. Put on one zero, their energies agreed within 0.13 meV per atom in nine of ten, but about one magnetic run in fifty ended in another state."}, "notes": ["A learned potential took the relaxation's first steps, and DFT finished it. No distortion of lower symmetry was looked for, except any that an order of spins or orbitals brings, so the crystal may be unstable against one.", "The values with spin–orbit coupling rest on a further run, with no atom moved and the spins started along c. All the others leave it out.", "The hull is built from a list of measured and predicted phases of these elements, in the same method. Most of those were relaxed by a learned potential and then loosely by DFT, which in a few left the potential's cell as it was.", "The states at the Fermi level are averaged over about 0.1 eV.", "A label such as K1 counts that element's sites, in the structure's order.", "The formation energy is relative to bcc Rb, bcc K, trigonal Te and O₂ molecules.", "Our list of phases has no other structure of this formula, so none was compared.", "Without a U, r²SCAN can turn an insulating oxide or halide with moments into a metal.", "r²SCAN can give a metal moments that are too large, or that the real one lacks, and can choose the wrong order."], "caution": "Some of these results are doubtful; see the notes after them.", "structure": {"cell": {"a": 6.746, "b": 11.491, "c": 6.295, "beta": 112.39}, "sites": [["Rb", "4g", 0, 0.1665, 0], ["K", "2c", 0, 0, 0.5], ["K", "4h", 0, 0.3374, 0.5], ["Te", "2b", 0, 0.5, 0], ["O", "4i", 0.3282, 0, 0.187], ["O", "8j", 0.1842, 0.3803, 0.1994]], "relaxed_in": "r²SCAN", "before_relaxation": {"source": "a calculated one from the Alexandria database", "space_group": "C2/m", "cell": {"a": 6.824, "b": 11.721, "c": 6.434, "beta": 112.17}, "sites": [["Rb", "4g", 0, 0.1677, 0], ["K", "2c", 0, 0, 0.5], ["K", "4h", 0, 0.3442, 0.5], ["Te", "2b", 0, 0.5, 0], ["O", "4i", 0.3246, 0, 0.1828], ["O", "8j", 0.1834, 0.3809, 0.1992]]}}, "values": {"formation_energy_eV_per_atom": -1.449, "energy_above_hull_meV_per_atom": 81, "cohesive_energy_eV_per_atom": 3.4, "band_gap_eV": 0.0, "states_at_fermi_level_per_eV_per_atom": 0.8, "unenhanced_sommerfeld_coefficient_mJ_per_K2_per_mol_of_atoms": 1.89, "density_g_per_cm3": 3.77, "volume_Å3_per_atom": 18.8, "magnetic_order": "ferromagnetic", "kind_of_order_is_decided_in_this_method": false, "net_moment_μB_per_formula_unit": 1.0, "formation_energy_with_spin_orbit_eV_per_atom": -1.443, "band_gap_with_spin_orbit_eV": 0.0, "states_at_fermi_level_with_spin_orbit_per_eV_per_atom": 0.8, "dimensions_of_bonding": 3, "is_polar": false, "nearest_neighbours_Å": {"Te–O": 1.94, "K–O": 2.63, "Rb–O": 2.82}, "neighbours": {"Rb": "6 O (4 at 2.82 and 2 at 2.91 Å)", "K1": "6 O (4 at 2.63 and 2 at 3.48 Å) [2 more O at 4.04 Å]", "K2": "6 O (2 at 2.64, 2 at 2.68 and 2 at 3.36 Å)", "Te": "6 O (2 at 1.94 and 4 at 1.96 Å) [TeO₆ octahedron]", "O1": "1 Te at 1.94 Å, 3 K (2 at 2.64 and 1 at 3.48 Å) and 2 Rb at 2.82 Å", "O2": "1 Te at 1.96 Å, 3 K (1 at 2.63, 1 at 2.68 and 1 at 3.36 Å) and 2 Rb at 2.82 and 2.91 Å"}, "shortest_distances_of_other_pairs_Å": {"K–Te": 3.63, "Rb–K": 3.63, "K–K": 3.74, "Rb–Rb": 3.83}, "lowest_mixture_of_other_formulas": [{"formula": "Rb2K2TeO5", "space_group": "P4_2/mnm", "share_of_atoms": 0.833, "formation_energy_eV_per_atom": -1.599, "structure_is_by_analogy": true}, {"formula": "K2O2", "space_group": "Cmce", "share_of_atoms": 0.167, "formation_energy_eV_per_atom": -1.18, "structure_is_from": "the Materials Project"}], "energy_above_that_mixture_meV_per_atom": 81}, "notes_on_the_results": {"notes": ["The magnetic order is undecided, since the lowest states are too close to rank with confidence.", "Its Fermi level lies about 0.1 eV below a gap of about 2.5 eV, with 1 hole between them for every 12 atoms."]}, "run_times": {"relaxation_and_ground_state": ["The learned potential PET-MAD, first guess at the structure, which DFT may not use (12 atoms): 11 s on 4 vCPUs (AMD EPYC).", "r²SCAN single point, 11 runs (12 atoms): from 14 s (100 k-points, light settings) to 58 s (100 k-points, spin-polarised, light settings) on 4 vCPUs (Intel Xeon), summing to 5.7 min.", "r²SCAN single point, 21 runs (spin-polarised): from 9 s (24 atoms, 48 k-points, light settings) to 39 s (12 atoms, 100 k-points, light settings) on 16 vCPUs (Intel Xeon), summing to 6.5 min.", "r²SCAN relaxation (12 atoms, 180 k-points, spin-polarised, 6 steps): 28 s on 16 vCPUs (Intel Xeon).", "r²SCAN single point with band energies, 2 runs (12 atoms, 432 k-points, spin-polarised): 29 s (bands at 23 k-points) and 60 s (bands at 306 k-points) on 16 vCPUs (Intel Xeon).", "r²SCAN single point with density of states (12 atoms, 100 k-points, 800-point k-mesh for the density of states, spin-polarised): 28 s on 16 vCPUs (Intel Xeon).", "r²SCAN+SOC single point with density of states (12 atoms, 100 k-points, 800-point k-mesh for the density of states): 80 s on 16 vCPUs (Intel Xeon).", "Together these used 3.1 vCPU-hours."]}}